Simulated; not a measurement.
{"formula": "BaMn2N3", "space_group": "Cmcm", "property": "relaxed structure and formation energy", "method": {"name": "r²SCAN", "program": "dft", "known_error": "On magnetic metals in our tests, it missed measured formation enthalpies by 0.08 eV per atom and volumes by 2% on average. Its competing phases and elements may have used any of our builds. Put on one zero, their energies agreed within 0.13 meV per atom in nine of ten, but about one magnetic run in fifty ended in another state."}, "notes": ["A learned potential took the relaxation's first steps, and DFT finished it. No distortion of lower symmetry was looked for, except any that an order of spins or orbitals brings, so the crystal may be unstable against one.", "The hull is built from a list of measured and predicted phases of these elements, in the same method. Most of those were relaxed by a learned potential and then loosely by DFT, which in a few left the potential's cell as it was.", "In our tests the cohesive energies of 22 transition metals missed by 0.4 eV per atom on average, and a compound carries its elements' errors in proportion.", "The states at the Fermi level are averaged over about 0.1 eV.", "A label such as N1 counts that element's sites, in the structure's order.", "The formation energy is relative to bcc Ba, antiferromagnetic δ-Mn (lower in r²SCAN than its usual form) and N₂ molecules.", "Our list of phases has no other structure of this formula, so none was compared.", "r²SCAN can give a metal moments that are too large, or that the real one lacks, and can choose the wrong order."], "caution": "Some of these results are doubtful; see the notes after them.", "structure": {"cell": {"a": 7.893, "b": 9.833, "c": 4.809}, "sites": [["Ba", "4c", 0, 0.1827, 0.25], ["Mn", "8e", 0.3383, 0, 0], ["N", "4c", 0, 0.5793, 0.25], ["N", "8g", 0.2176, 0.9064, 0.25]], "relaxed_in": "r²SCAN", "before_relaxation": {"source": "a calculated one from the Alexandria database", "space_group": "Cmcm", "cell": {"a": 7.747, "b": 10.109, "c": 4.758}, "sites": [["Ba", "4c", 0, 0.189, 0.25], ["Mn", "8e", 0.3385, 0, 0], ["N", "4c", 0, 0.5799, 0.25], ["N", "8g", 0.2199, 0.9064, 0.25]]}}, "values": {"formation_energy_eV_per_atom": -0.597, "energy_above_hull_meV_per_atom": 144, "cohesive_energy_eV_per_atom": 4.41, "band_gap_eV": 0.0, "states_at_fermi_level_per_eV_per_atom": 0.27, "unenhanced_sommerfeld_coefficient_mJ_per_K2_per_mol_of_atoms": 0.63, "density_g_per_cm3": 5.15, "volume_Å3_per_atom": 15.55, "magnetic_order": "ferrimagnetic", "kind_of_order_is_decided_in_this_method": false, "net_moment_μB_per_formula_unit": 0.4, "dimensions_of_bonding": 3, "is_polar": false, "nearest_neighbours_Å": {"Mn–N": 1.79, "Ba–N": 3.08}, "neighbours": {"Ba": "10 N at 3.08 to 3.36 Å [1 more N at 3.90 Å]", "Mn": "4 N (2 at 1.79 and 2 at 1.92 Å) and 3 Mn (2 at 2.40 and 1 at 2.55 Å) [MnN₄, with angles of 97, 98, 116 and 124°]", "N1": "4 Mn at 1.92 Å and 2 Ba at 3.36 Å", "N2": "2 Mn at 1.79 Å (84° apart) and 4 Ba (2 at 3.08, 1 at 3.13 and 1 at 3.21 Å)"}, "shortest_distances_of_other_pairs_Å": {"Ba–Mn": 3.44}, "lowest_mixture_of_other_formulas": [{"formula": "BaMnN2", "space_group": "Cmce", "share_of_atoms": 0.667, "formation_energy_eV_per_atom": -0.817, "structure_is_from": "the Materials Project"}, {"formula": "MnN", "space_group": "Fm-3m", "share_of_atoms": 0.333, "formation_energy_eV_per_atom": -0.587, "structure_is_from": "the Materials Project"}], "energy_above_that_mixture_meV_per_atom": 144}, "notes_on_the_results": {"notes": ["Through its 10 N, Ba shares faces with 4 Ba, edges with 4 Ba and 8 Mn, and corners with 4 Ba and 8 Mn. Through its 4 N, Mn shares edges with 4 Ba and 3 Mn, and corners with 4 Ba and 2 Mn (Mn–N–Mn 132°).", "The magnetic order is undecided, since the lowest states are too close to rank with confidence.", "In its magnetic order, a distortion shifts atoms by up to 0.02 Å, which is averaged out in the structure that is given.", "Its electrons could fill whole bands, but these overlap the next by at least 0.97 eV.", "Without a U, r²SCAN may turn an insulating nitride with moments into a metal: in our tests HSE06 opened a gap of over 0.3 eV in 12 of 40 such metals."]}, "run_times": {"relaxation_and_ground_state": ["The learned potential PET-OMat, first guess at the structure, which DFT may not use (12 atoms): 11 s on 4 vCPUs (AMD EPYC).", "r²SCAN single point, 15 runs (12 atoms): from 11 s (192 k-points, light settings) to 92 s (192 k-points, spin-polarised, light settings) on 4 vCPUs (Intel Xeon), summing to 10 min.", "r²SCAN single point, 26 runs (spin-polarised): from 12 s (24 atoms, 96 k-points, light settings) to 47 s (24 atoms, 256 k-points) on 16 vCPUs (Intel Xeon), summing to 9.7 min.", "r²SCAN relaxation, 14 runs (spin-polarised): from 22 s (12 atoms, 200 k-points, 7 steps) to 76 s (24 atoms, 108 k-points, 7 steps) on 16 vCPUs (Intel Xeon), summing to 9.8 min.", "r²SCAN single point, 2 runs (24 atoms, spin-polarised, light settings): 24 s (96 k-points) and 79 s (128 k-points) on 16 vCPUs (Intel Xeon).", "r²SCAN single point (12 atoms, 192 k-points, spin-polarised, light settings): 3.9 min on 4 vCPUs (Intel Xeon).", "r²SCAN single point with band energies (12 atoms, 480 k-points, bands at 222 k-points, spin-polarised): 95 s on 16 vCPUs (Intel Xeon).", "Together these used 7.0 vCPU-hours."]}}